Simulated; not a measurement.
{"formula": "CuAl3P2Se2", "space_group": "P-4m2", "property": "effective masses", "method": {"name": "r²SCAN without spin–orbit coupling or phonons, as the bare bands' conductivity masses, averaged over each edge's carriers at 300 K", "program": "The DFT code and BoltzTraP2 26.3.1", "known_error": "In our tests against HSE06 with spin–orbit coupling, r²SCAN's mean masses were 8% off for the electrons of 12 semiconductors and 13% off for the holes of nine, which were mostly too light."}, "notes": ["A carrier's mass is the harmonic mean over directions.", "The distance to the next band is the least at one k-point, among the states within 0.1 eV of the edge.", "Spin–orbit coupling splits a degenerate valence top, and can make the holes' density-of-states mass lighter.", "The remaining notes are on the crystal's structure and ground state.", "r²SCAN puts Cu's and Ag's filled d levels too high, so such a compound's gap is typically 0.6 to 1.1 eV too narrow, and can close."], "caution": "Some of these results are doubtful; see the notes after them.", "structure": {"cell": {"a": 3.89, "c": 11.131}, "sites": [["Cu", "1a", 0, 0, 0], ["Al", "1d", 0, 0, 0.5], ["Al", "2f", 0.5, 0.5, 0.2558], ["P", "2g", 0, 0.5, 0.3773], ["Se", "2g", 0, 0.5, 0.8729]], "relaxed_in": "r²SCAN", "starting_structure": "a calculated one, made by putting other elements into a structure from the Materials Project or the Crystallography Open Database and relaxing it with the learned potential PET-OMat"}, "values": {"electron_mass_mₑ": 0.46, "electron_masses_by_direction_mₑ": {"in the ab plane": 0.31, "along c": 6.4}, "electron_density_of_states_mass_mₑ": 0.95, "effective_density_of_conduction_states_at_300_K_per_cm3": 2.3e+19, "conduction_bottom_at": "Z", "distance_to_the_next_conduction_band_eV": 0.0, "hole_mass_mₑ": 1.3, "hole_masses_by_direction_mₑ": {"in the ab plane": 0.98, "along c": 4.2}, "hole_density_of_states_mass_mₑ": 3.6, "effective_density_of_valence_states_at_300_K_per_cm3": 1.7e+20, "valence_top_at": "Γ", "distance_to_the_next_valence_band_eV": 0.0}, "ground_state": {"method": "r²SCAN", "program": "dft", "energy_above_hull_meV_per_atom": 6, "magnetic_order": "none"}, "notes_on_the_results": {"notes": ["Two bands meet at the valence top.", "HSE06 puts the conduction bottom at Γ, so the electrons' masses may differ from these."]}, "run_times": {"this_property": ["r²SCAN single point with band energies, 3 runs (8 atoms, 50 k-points): from 4 s (bands at 1 k-point) to 22 s (bands at 167 k-points) on 4 vCPUs (AMD EPYC), summing to 37 s.", "r²SCAN single point with band energies, 4 runs (8 atoms, 50 k-points): from 10 s (bands at 244 k-points) to 16 s (bands at 320 k-points) on 16 vCPUs (AMD EPYC), summing to 50 s.", "BoltzTraP2, band interpolation and Boltzmann transport (8 atoms, 5 bands, 668 irreducible k-points): 18 s on 4 vCPUs (AMD EPYC).", "Together these used 17 vCPU-minutes."]}}